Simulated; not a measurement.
{"formula": "Ce2CuSbS5", "space_group": "Ima2", "property": "band gap and magnetic moments under pressure", "method": {"name": "r²SCAN, from cells of slightly less and more volume with the shape and atoms relaxed, at 0 K", "program": "dft", "known_error": "In our tests of r²SCAN on nine mostly stiff crystals without moments, the gap's dE/d ln V was on average 1.0 eV from the measured one and its dE/dP 7 meV per GPa, though a soft crystal's error per GPa can be many times that, and those tests say nothing of a magnet's slopes."}, "notes": ["The slopes leave out spin–orbit coupling, which can change them.", "The remaining notes are on the crystal's structure and ground state.", "r²SCAN leaves the 4f electron of trivalent Ce at the Fermi level, which can make an insulator a metal. A partly filled 4f shell has several states in r²SCAN, and a calculation can end in one that is up to 0.1 eV per atom above the lowest.", "Beside the open 4f shell of trivalent Ce, Eu or Yb, the gap in r²SCAN usually opens at the 4f levels, and was 4 to 8 times too narrow in our tests on five oxides.", "r²SCAN can choose the wrong magnetic order, or give one to a crystal that really has none."], "caution": "Some of these results are doubtful; see the notes after them.", "structure": {"cell": {"a": 13.255, "b": 7.535, "c": 7.65}, "sites": [["Ce", "4a", 0, 0, 0], ["Ce", "4b", 0.25, 0.139, 0.3849], ["Cu", "4a", 0, 0, 0.5339], ["Sb", "4b", 0.25, 0.6759, 0.2178], ["S", "4b", 0.25, 0.5094, 0.498], ["S", "8c", 0.1052, 0.1828, 0.6703], ["S", "8c", 0.1015, 0.6572, 0.8304]], "relaxed_in": "r²SCAN", "starting_structure": "a measured one from the Crystallography Open Database"}, "values": {"gap_slope_with_pressure_meV_per_GPa": null, "gap_slope_with_log_volume_eV": null, "least_direct_gap_slope_with_log_volume_eV": null, "log_moment_slope_with_log_volume": null, "hydrostatic_bulk_modulus_GPa": null}, "ground_state": {"method": "r²SCAN", "program": "dft", "energy_above_hull_meV_per_atom": 29, "band_gap_eV": 0.41, "band_gap_with_spin_orbit_eV": 0.35, "magnetic_order": "antiferromagnetic"}, "notes_on_the_results": {"notes": ["The atoms move on by up to 0.09 Å once they are relaxed more tightly, even with no strain, so the numbers that follow may be far off, and don't count as results. With 2% less and more volume (steps of 0.02 in ln V), and the shape and atoms relaxed, in the same magnetic order, the pressure changes by +1.33 and −1.14 GPa, which is a bulk modulus of 61.9 GPa. Each 1% of volume changes a by 0.24%, b by 0.36% and c by 0.40%. The r²SCAN gap changes by +10 meV when squeezed and by −23 meV when stretched. Those make no single slope. The squeezed side alone gives a dE/d ln V of −0.52 eV and the stretched side −1.17, and neither counts as a result. The least direct gap changes by +10 meV when squeezed and by −27 meV when stretched. Those make no single slope. The squeezed side alone gives a dE/d ln V of −0.51 eV and the stretched side −1.36, and neither counts as a result. The integral of the spin density's size, which is 0.25 μB per atom, changes by −0.30% when squeezed and by +0.26% when stretched, so d ln m/d ln V is 0.14.", "Its elastic constants didn't settle whether the structure is mechanically stable, and these results are for it with its symmetry kept.", "The remaining notes are on the crystal's structure and ground state.", "The ground state's band edges weren't searched for again with spin–orbit coupling, so its gap with that may be too wide."]}, "run_times": {"this_property": ["r²SCAN relaxation in a fixed cell, with its SCF unconverged, 11 runs (36 atoms, 64 k-points, spin-polarised): 12 to 18 min each on 16 vCPUs, summing to 2.7 h.", "r²SCAN relaxation in a fixed cell, 11 runs (36 atoms, 64 k-points, spin-polarised): from 75 min (10 steps) to 3.3 h (19 steps) on 32 vCPUs, summing to 25 h.", "r²SCAN single point with band energies, 3 runs (36 atoms, 64 k-points, bands at 38 k-points, spin-polarised): 3.0 to 4.2 min each on 16 vCPUs (AMD EPYC), summing to 11 min.", "Together these used 853 vCPU-hours."]}}